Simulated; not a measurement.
{"formula": "DyWC2", "space_group": "Pnma", "property": "electric field gradients and quadrupole couplings", "method": {"name": "r²SCAN", "program": "our DFT code", "known_error": "In our tests on 74 crystals, 83 quadrupole couplings of various elements lay typically 10% from the measured ones, and within 25% four times in five, though small ones can be far off."}, "notes": ["The gradients are for atoms at rest. Vzz is the tensor's principal value of largest size. A site's number counts its element's sites in the structure's order.", "Spin–orbit coupling is left out, which can move the gradients at and beside W. In our tests it moved some heavy elements' by next to nothing, and Bi's in Bi₂Se₃ by over half.", "We haven't compared a gradient at W with measurement, so the known error doesn't cover it.", "In our tests on five metals of lanthanides with 4f in the core, each relaxed in both codes, our DFT code's and VASP's gradients at atoms other than the lanthanide and Pt differed by up to a quarter, and small ones and their asymmetries by more.", "The remaining notes are on the crystal's structure and ground state.", "Dy is calculated as trivalent, with its 4f electrons held in the core, so their moment and levels are left out. Its PAW file is pslibrary's, regenerated with an added f projector that was set by agreement with VASP.", "The ground state's values with spin–orbit coupling are our DFT code's without it, plus the changes that VASP finds in r²SCAN, since our DFT code can't add it with our PAW files that hold 4f electrons in the core."], "caution": "Some of these results are doubtful; see the notes after them.", "structure": {"cell": {"a": 5.713, "b": 3.372, "c": 10.765}, "sites": [["Dy", "4c", 0.0865, 0.25, 0.1372], ["W", "4c", 0.4027, 0.25, 0.8889], ["C", "4c", 0.1593, 0.25, 0.7528], ["C", "4c", 0.2214, 0.25, 0.483]], "relaxed_in": "r²SCAN", "starting_structure": "a calculated one from the Materials Project"}, "values": {"sites": {"Dy": {"Vzz_1e21_V_per_m2": null}, "W": {"Vzz_1e21_V_per_m2": 19.5, "asymmetry": 0.52}, "C1": {"Vzz_1e21_V_per_m2": -1.95, "asymmetry": 0.03, "Vzz_axis": "towards a neighbouring W"}, "C2": {"Vzz_1e21_V_per_m2": 1.01, "asymmetry": 0.58, "Vzz_axis": "at 67° to its shortest bond (to W)"}}}, "ground_state": {"method": "r²SCAN", "program": "our DFT code", "energy_above_hull_meV_per_atom": 1, "magnetic_order_without_4f_moments": "none"}, "notes_on_the_results": {"notes": ["In 10²¹ V/m², Vzz comes out as −3.18 (asymmetry 0.28) at Dy. That isn't given as a value, since the 4f electrons are frozen as a round shell, which leaves out their own gradient.", "By Löwdin's projections, C1's p orbital along the axis of Vzz holds 1.19 electrons, and the two across it 1.08 each on average; C2's p orbital along the axis of Vzz holds 1.08 electrons, and the two across it 1.16 each on average. These counts move charge from anions to cations, so they compare only between sites with like neighbours, and to about 0.03 electron. In our tests an imbalance of under 0.2 electron followed the gradient poorly.", "At W, a coarser mesh of k-points may change the gradient by up to a quarter, or by 0.04 × 10²¹ V/m² where it is small."]}, "run_times": {"this_property": ["Our DFT code, r²SCAN single point with electric field gradients, 2 runs (16 atoms): 10 s (448 k-points) and 16 s (896 k-points) on 16 vCPUs (AMD EPYC).", "Our DFT code, r²SCAN single point (16 atoms, 448 k-points): 15 s on 16 vCPUs (AMD EPYC).", "Together these used 11 vCPU-minutes."]}}